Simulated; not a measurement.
{"formula": "HfTiMnIr", "space_group": "F-43m", "property": "Bader charges", "method": {"name": "r²SCAN, with Bader's analysis of the density", "program": "our DFT code", "known_error": "In our tests on over 100 crystals, our DFT code's and VASP's mean charges of an element differed by 0.01 e in the median, and by about 0.3 e at most, in perchlorates, where our DFT code's match a calculation with all the electrons."}, "notes": ["A Bader charge is not an oxidation state: in a salt it's usually smaller, and in an alloy it also counts how the atoms share the space.", "Our own script averages the atoms' charges, and gives any maximum of the density on a bond between two like atoms of a non-metal or metalloid to those atoms.", "Electrons between the atoms, as in an electride, count as an atom's unless the density has a maximum there.", "The values leave out spin–orbit coupling."], "structure": {"cell": {"a": 6.248}, "sites": [["Hf", "4a", 0, 0, 0], ["Ti", "4b", 0.5, 0.5, 0.5], ["Mn", "4c", 0.25, 0.25, 0.25], ["Ir", "4d", 0.75, 0.75, 0.75]], "relaxed_in": "r²SCAN", "starting_structure": "a calculated one from the Alexandria database"}, "values": {"mean_charges_e": {"Hf": 1.54, "Ti": 1.44, "Mn": -0.52, "Ir": -2.46}, "mean_basin_volumes_Å3": {"Hf": 12.4, "Ti": 9.5, "Mn": 14.8, "Ir": 24.3}}, "ground_state": {"method": "r²SCAN", "program": "our DFT code", "energy_above_hull_meV_per_atom": 60, "magnetic_order": "none"}, "run_times": {"this_property": ["Our DFT code, r²SCAN single point with Bader charges (4 atoms, 15×15×15 k-mesh): 18 s on 4 vCPUs (AMD EPYC)."]}}